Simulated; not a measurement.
{"formula": "GdPS", "space_group": "Pnma", "property": "relaxed structure and formation energy", "method": {"name": "r²SCAN", "program": "dft", "known_error": "On compounds other than oxides and halides in our tests, it missed measured formation enthalpies by 0.06 eV per atom and volumes by 1.6% on average. Its competing phases and elements may have used any of our builds. Put on one zero, their energies agreed within 0.13 meV per atom in nine of ten, but about one magnetic run in fifty ended in another state."}, "notes": ["A learned potential took the relaxation's first steps, and DFT finished it. No distortion of lower symmetry was looked for, except any that an order of spins or orbitals brings, so the crystal may be unstable against one.", "The hull is built from a list of measured and predicted phases of these elements, in the same method. Most of those were relaxed by a learned potential and then loosely by DFT, which in a few left the potential's cell as it was.", "A label such as Gd1 counts that element's sites, in the structure's order.", "Its gap is called direct or indirect in the zone of the magnetic cell, which is twice as large as the crystal's primitive cell and folds its bands.", "r²SCAN can choose the wrong magnetic order, or give one to a crystal that really has none."], "caution": "Some of these results are doubtful; see the notes after them.", "structure": {"cell": {"a": 5.442, "b": 5.391, "c": 16.828}, "sites": [["Gd", "4c", 0.0133, 0.25, 0.1475], ["Gd", "4c", 0.4852, 0.25, 0.8621], ["P", "8d", 0.2011, 0.5408, 0.9971], ["S", "4c", 0.0096, 0.25, 0.317], ["S", "4c", 0.4865, 0.25, 0.6889]], "relaxed_in": "r²SCAN", "before_relaxation": {"source": "a measured one from the Crystallography Open Database", "space_group": "Pnma", "cell": {"a": 5.408, "b": 5.362, "c": 16.742}, "sites": [["Gd", "4c", 0.0152, 0.25, 0.1469], ["Gd", "4c", 0.484, 0.25, 0.8624], ["P", "8d", 0.2046, 0.5382, 0.9975], ["S", "4c", 0.0117, 0.25, 0.3167], ["S", "4c", 0.485, 0.25, 0.6888]]}}, "values": {"formation_energy_eV_per_atom": -1.782, "energy_above_hull_meV_per_atom": 0, "cohesive_energy_eV_per_atom": 5.24, "band_gap_eV": 0.63, "gap_is_direct": false, "least_direct_gap_eV": 0.66, "density_g_per_cm3": 5.93, "volume_Å3_per_atom": 20.57, "magnetic_order": "antiferromagnetic", "kind_of_order_is_decided_in_this_method": true, "net_moment_μB_per_formula_unit": 0.0, "dimensions_of_bonding": 3, "is_polar": false, "nearest_neighbours_Å": {"P–P": 2.23, "Gd–S": 2.77}, "neighbours": {"Gd1": "5 S at 2.77 to 2.85 Å and 4 P (2 at 2.92 and 2 at 3.15 Å)", "Gd2": "5 S at 2.80 to 2.91 Å and 4 P (2 at 3.13 and 2 at 3.16 Å)", "P": "2 P at 2.23 and 2.26 Å (101° apart) and 4 Gd at 2.92 to 3.16 Å", "S1": "5 Gd at 2.77 to 2.85 Å", "S2": "5 Gd at 2.78 to 2.91 Å"}, "shortest_distances_of_other_pairs_Å": {"Gd–Gd": 3.83}, "lowest_mixture_of_other_formulas": [{"formula": "Gd2S3", "space_group": "Pnma", "share_of_atoms": 0.538, "formation_energy_eV_per_atom": -2.356, "structure_is_from": "the Materials Project"}, {"formula": "GdP5", "space_group": "P2_1/m", "share_of_atoms": 0.339, "formation_energy_eV_per_atom": -0.638, "structure_is_from": "the Materials Project"}, {"formula": "Gd6P5S", "space_group": "C2/m", "share_of_atoms": 0.123, "formation_energy_eV_per_atom": -1.922, "structure_is_by_analogy": true}], "energy_above_that_mixture_meV_per_atom": -60}, "measured": ["Measured at an unlisted temperature: a = 5.408 Å, b = 5.362 Å and c = 16.742 Å (Hulliger et al., Journal of Solid State Chemistry 21, 371, 1977; COD 1527549). The relaxed volume is 1.7% larger. In the measured cell, the relaxed fractional coordinates put every atom within 0.03 Å of its measured place.", "The measured magnetic order is antiferromagnetic, by magnetisation, on a single crystal, at low temperature (a paper in Advanced Materials, 2024).", "The measured Néel temperature is about 7 K, by magnetisation, on a single crystal (a paper in Advanced Materials, 2024).", "A real order can be non-collinear, or repeat over a longer distance than any of the few arrangements that are calculated.", "Measured: density 6.03 g/cm³ (single crystal, X-ray density, X-ray diffraction).", "Measured: volume 20.23 Å³/atom (diffraction)."], "notes_on_the_results": {"notes": ["Through its 4 P and 5 S, each Gd shares faces with 4 Gd, edges with 8 Gd, and corners with 4 Gd.", "The formation energy is relative to ferromagnetic hcp Gd, black P (measured enthalpies usually start from red P or else from white P, which lies higher) and orthorhombic S₈.", "Learned potentials relaxed some other structures of this formula and put them higher, and DFT didn't calculate them, so one may still be lower.", "The relaxed crystal is itself among the listed phases, one from the Materials Project, and the Materials Project or the COD lists a sample in its space group.", "At its size, the gap in r²SCAN is typically 20 to 40% too narrow, by our tests, and can be under half the real one."]}, "run_times": {"relaxation_and_ground_state": ["r²SCAN single point (24 atoms, 18 k-points, spin-polarised): 31 s on 4 vCPUs (AMD EPYC).", "r²SCAN single point, 63 runs (spin-polarised): from 11 s (24 atoms, 36 k-points, light settings) to 61 s (48 atoms, 48 k-points) on 16 vCPUs, summing to 23 min.", "r²SCAN relaxation (24 atoms, 36 k-points, spin-polarised, 6 steps): 34 s on 16 vCPUs (AMD EPYC).", "r²SCAN single point with band energies, 2 runs (48 atoms, 48 k-points, spin-polarised): 3.2 min (bands at 42 k-points) and 4.5 min (bands at 127 k-points) on 16 vCPUs (AMD EPYC).", "Together these used 8.3 vCPU-hours."]}}